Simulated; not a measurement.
{"formula": "Ba3MnAs3", "space_group": "Cmce", "property": "relaxed structure and formation energy", "method": {"name": "r²SCAN+rVV10", "program": "dft"}, "notes": ["A learned potential took the relaxation's first steps, and DFT finished it. No distortion of lower symmetry was looked for, except any that an order of spins or orbitals brings, so the crystal may be unstable against one.", "The hull is built from a list of measured and predicted phases of these elements, in the same method. Most of those were relaxed by a learned potential and then loosely by DFT, which in a few left the potential's cell as it was.", "In our tests the cohesive energies of 22 transition metals missed by 0.4 eV per atom on average, and a compound carries its elements' errors in proportion.", "The states at the Fermi level are averaged over about 0.1 eV.", "A label such as Ba1 counts that element's sites, in the structure's order.", "Our list of phases has no other structure of this formula, so none was compared.", "r²SCAN+rVV10 can give a metal moments that are too large, or that the real one lacks, and can choose the wrong order."], "values": {"formation_energy_eV_per_atom": -1.175, "energy_above_hull_meV_per_atom": 65, "cohesive_energy_eV_per_atom": 3.94, "band_gap_eV": 0.0, "states_at_fermi_level_per_eV_per_atom": 0.36, "unenhanced_sommerfeld_coefficient_mJ_per_K2_per_mol_of_atoms": 0.84, "density_g_per_cm3": 5.06, "volume_Å3_per_atom": 32.41, "magnetic_order": "ferromagnetic", "kind_of_order_is_decided_in_this_method": true, "net_moment_μB_per_formula_unit": 4.0, "dimensions_of_bonding": 3, "is_polar": false, "nearest_neighbours_Å": {"Mn–As": 2.5, "Ba–As": 3.29, "Ba–Mn": 3.32}, "neighbours": {"Ba1": "6 As at 3.29 to 3.71 Å and 2 Mn at 3.46 Å [BaAs₆ octahedron, uneven bonds, angles 64 to 107°]", "Ba2": "1 Mn at 3.32 Å and 6 As at 3.34 to 3.60 Å [BaAs₆ octahedron, angles 71 to 100°]", "Mn": "4 As (2 at 2.50 and 2 at 2.51 Å), 1 Mn at 3.28 Å and 2 Ba at 3.32 Å [MnAs₄ tetrahedron, angles 98 to 115°]", "As1": "2 Mn at 2.50 Å (82° apart) and 6 Ba at 3.30 to 3.71 Å", "As2": "1 Mn at 2.51 Å and 6 Ba at 3.29 to 3.46 Å"}, "lowest_mixture_of_other_formulas": [{"formula": "Ba5As4", "space_group": "Cmce", "share_of_atoms": 0.643, "formation_energy_eV_per_atom": -1.375, "structure_is_by_analogy": true}, {"formula": "BaMn2As2", "space_group": "I4/mmm", "share_of_atoms": 0.357, "formation_energy_eV_per_atom": -0.998, "structure_is_from": "the Materials Project"}], "energy_above_that_mixture_meV_per_atom": 65}, "structure": {"cell": {"a": 19.869, "b": 6.845, "c": 13.346}, "sites": [["Ba", "8f", 0, 0.1711, 0.1533], ["Ba", "16g", 0.1755, 0.1877, 0.8695], ["Mn", "8d", 0.4175, 0, 0], ["As", "8f", 0, 0.2021, 0.4032], ["As", "16g", 0.1566, 0.1899, 0.6173]], "relaxed_in": "r²SCAN+rVV10", "before_relaxation": {"source": "a calculated one from the Alexandria database", "space_group": "Cmce", "cell": {"a": 20.069, "b": 6.906, "c": 13.458}, "sites": [["Ba", "8f", 0, 0.1696, 0.1518], ["Ba", "16g", 0.1758, 0.1893, 0.8692], ["Mn", "8d", 0.4174, 0, 0], ["As", "8f", 0, 0.1952, 0.4038], ["As", "16g", 0.1558, 0.189, 0.6154]]}}, "notes_on_the_results": {"notes": ["Through its 6 As, Ba1 shares faces with 2 Mn, edges with 12 Ba, and corners with 6 Ba (Ba–As–Ba 155 to 169°) and 4 Mn. Through its 6 As, Ba2 shares a face with 1 Mn, edges with 12 Ba, and corners with 6 Ba (Ba–As–Ba 152 to 166°) and 4 Mn. Through its 4 As, Mn shares faces with 4 Ba, an edge with 1 Mn, and corners with 12 Ba.", "The formation energy is relative to bcc Ba, antiferromagnetic δ-Mn (lower in r²SCAN+rVV10 than its usual form) and grey As.", "Its Fermi level lies about 0.6 eV below a gap of about 0.4 eV, with 4 holes between them for every 28 atoms."], "on_the_method": {"known_error": "On compounds with a large volume per atom in our tests, it missed measured formation enthalpies by 0.06 eV per atom and volumes by 1.7% on average. Its competing phases and elements may have used any of our builds. Put on one zero, their energies agreed within 0.13 meV per atom in nine of ten, but about one magnetic run in fifty ended in another state."}}, "run_times": {"relaxation_and_ground_state": ["The learned potential PET-OMat, first guess at the structure, which DFT may not use (28 atoms): 6 s on 4 vCPUs (AMD EPYC).", "r²SCAN+rVV10 single point, 17 runs (spin-polarised): from 17 s (28 atoms, 12 k-points) to 3.3 min (56 atoms, 24 k-points, light settings) on 16 vCPUs, summing to 20 min.", "r²SCAN+rVV10 relaxation (28 atoms, 48 k-points, spin-polarised, 5 steps): 53 s on 16 vCPUs (AMD EPYC).", "r²SCAN+rVV10 single point with band energies, 3 runs (28 atoms, 120 k-points, spin-polarised): from 42 s (bands at 16 k-points) to 3.0 min (bands at 72 k-points) on 16 vCPUs, summing to 5.3 min.", "Together these used 7.0 vCPU-hours."]}}